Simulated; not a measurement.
{"material": "Hf2PdSb3", "space_group": "P-4m2 (115)", "method": "Plane-wave PAW DFT in our DFT code, on a perfect, fully ordered crystal, which may really be disordered, or stable only at another pressure or temperature. The main method, r²SCAN, relaxed it at 0 K within its space group, and searched its primitive cell for a lower electronic or magnetic state. Its Fermi surface is in r²SCAN, PBEsol, LAK (the meta-GGA of Lebeda, Aschebrock and Kümmel), HSE06 and r²SCAN with spin–orbit coupling, all from that structure and any moments, with no further search. Spin–orbit coupling is left out unless it's named. The interpolated bands were cut into sheets at a row of energies, for a thermal mean at 295 K, and Chambers's formula was summed over the electrons' semiclassical orbits on them, without magnetic breakdown. Except in any section on phonons, the scattering isn't calculated. Every state is assumed to have either the same mean free path λ or the same relaxation time, whose size then cancels from the weak-field Hall coefficient. In r²SCAN with spin–orbit coupling the sheets are the program's coarser ones, since the run with the usual ones failed. The Hall tensors for assumed scattering in r²SCAN with spin–orbit coupling, at 295 K, and any bands' parts of them, come instead from further runs, in which our own code summed the weak-field limit of Chambers's formula over the sheets' triangles, with no orbits. Those sheets were cut at the usual accuracy, though in r²SCAN with spin–orbit coupling without the program's optional refinement.", "definitions": "The Hall tensor R is that of E = (R B) × J, and is negative for electrons. Its mean is a third of its trace. The Hall density is 1/|eR|, from that mean, and counts the carriers only for a single round pocket. ρλ is the resistivity times an equal path, and its mean is that of the mean conductivity. The Hall mobility is the size of the mean R over the mean resistivity, so in an anisotropic metal it mixes directions. It's left out where the anisotropy is extreme, or puts it above the mobility for every choice of axes. The ballistic conductance is per area of the named plane. x lies along a, y in the plane of a and b, and z at right angles to both.", "tests": "Our tests, as shares of a Hall tensor's largest component (or of 0.5e-10 m³/C, if that is more), for assumed scattering: in the main method, finer meshes and sheets moved about 4,000 metals' tensors at 0 K by a median 0.3%, about one in 100 by over 10%, and the worst by 56%. Our own sum over the triangles stands in for the orbits where the usual sheets failed, where ρλ differs over tenfold between directions, or where the tensors at 0 and 295 K lie very far apart. In PBEsol, VASP with BoltzTraP2 repeated 131 cells of up to 8 atoms within a median 2.5% for equal paths and 5% for equal times, though a tenth were over about 20% off, and the worst 73%. The finer settings moved the mean transverse magnetoresistance at 100 T nm by a median 0.3% of itself and up to 20%, where it's over 0.001%. HSE06's k-mesh is twice as coarse as the others', and neither it nor the phonons' meshes were tested.", "lab_check": "Our Hall coefficients missed their lab check, which was fixed beforehand for equal paths. In 15 nonmagnetic compounds at room temperature, two of them silicides and none an aluminide, the main method's differed from the measured ones by a median 59%, with one sign wrong, and 5 of 14 elements' signs were wrong too. For equal times the compounds' differed by 57%, with no sign wrong. With the phonons' own scattering they differed by 39%, with no sign wrong, in the 14 that gave a value. Most of the measurements are of films or were read off figures, and three doubtful ones were left out. Other studies of three of our worst misses, which we looked for only afterwards, differ from those used by up to tenfold and lie nearer to ours, so these figures may overstate our errors up to twofold.", "series": ["Crystals in P-4m2 with 2 Hf, 1+2 Sb and 1 X in the primitive cell: Hall coefficients"], "doubts": ["Some of these results are doubtful; see the notes after them."], "with_the_phonons'_scattering": "Its phonons weren't calculated, so its stability is unchecked too.", "Hall_coefficient_at_295_K_for_assumed_scattering_1e-10_m3_C": {"r²SCAN": {"equal_mean_free_paths": {"field along a": 8.39, "field along c": -1.21, "mean": 5.19}, "equal_relaxation_times": {"field along a": 5.96, "field along c": -1.05, "mean": 3.63}}, "PBEsol": {"equal_mean_free_paths": {"field along a": 8.64, "field along c": -1.69, "mean": 5.2}, "equal_relaxation_times": {"field along a": 5.93, "field along c": -1.24, "mean": 3.54}}, "LAK": {"equal_mean_free_paths": {"field along a": 8.92, "field along c": -2.03, "mean": 5.27}, "equal_relaxation_times": {"field along a": 6.05, "field along c": -1.18, "mean": 3.64}}, "HSE06": {"equal_mean_free_paths": {"field along a": 9.14, "field along c": -0.971, "mean": 5.77}, "equal_relaxation_times": {"field along a": 5.44, "field along c": -0.938, "mean": 3.31}}, "r²SCAN with spin–orbit coupling": {"equal_mean_free_paths": {"field along a": 7.07, "field along c": 0.281, "mean": 4.81}, "equal_relaxation_times": {"field along a": 2.3, "field along c": -1.83, "mean": 0.924}}}, "its_mean_for_equal_paths": {"sign": "All 5 methods with a value have it positive, though they share that assumption.", "range_across_methods_1e-10_m3_C": 0.96, "as_percent_of_their_mean_size": 18.0}, "from_that_mean": {"r²SCAN": {"sign": "as of holes", "Hall_density_1e22_per_cm3": 1.2, "Hall_density_per_atom": 0.266, "Hall_mobility_for_each_nm_of_path_cm2_V_s": 2.67}, "PBEsol": {"sign": "as of holes", "Hall_density_1e22_per_cm3": 1.2, "Hall_density_per_atom": 0.266, "Hall_mobility_for_each_nm_of_path_cm2_V_s": 2.68}, "LAK": {"sign": "as of holes", "Hall_density_1e22_per_cm3": 1.18, "Hall_density_per_atom": 0.262, "Hall_mobility_for_each_nm_of_path_cm2_V_s": 2.63}, "HSE06": {"sign": "as of holes", "Hall_density_1e22_per_cm3": 1.08, "Hall_density_per_atom": 0.239, "Hall_mobility_for_each_nm_of_path_cm2_V_s": 2.8}, "r²SCAN with spin–orbit coupling": {"sign": "as of holes", "Hall_density_1e22_per_cm3": 1.3, "Hall_density_per_atom": 0.287, "Hall_mobility_for_each_nm_of_path_cm2_V_s": 2.26}}, "by_band_in_r²SCAN_for_equal_paths": {"about": "The bands near the Fermi level, upwards in energy, but for those with next to no part. Two that a screw axis sticks together on a face of the zone count as one.", "bands": [{"percent_of_the_conductivity": 26.9, "part_of_the_mean_Hall_coefficient_1e-10_m3_C": 11.4}, {"percent_of_the_conductivity": 56.8, "part_of_the_mean_Hall_coefficient_1e-10_m3_C": -5.67}, {"percent_of_the_conductivity": 16.4, "part_of_the_mean_Hall_coefficient_1e-10_m3_C": -0.54}]}, "magnetoresistance": {"about": "The rise of the resistivity in a field, in % and to no finer than 0.001, for equal paths. It depends only on the field times the path. A mean is over fields and currents along x, y and z. These values have no lab check.", "transverse_mean": {"r²SCAN": {"100 T nm": 3.0, "1000 T nm": 74.0}, "PBEsol": {"100 T nm": 2.6, "1000 T nm": 67.0}, "LAK": {"100 T nm": 3.0, "1000 T nm": 71.0}, "HSE06": {"100 T nm": 3.1, "1000 T nm": 81.0}, "r²SCAN with spin–orbit coupling": {"100 T nm": 2.5, "1000 T nm": 73.0}}, "longitudinal_mean": {"r²SCAN": {"100 T nm": 1.3, "1000 T nm": 12.0}, "PBEsol": {"100 T nm": 1.1, "1000 T nm": 12.0}, "LAK": {"100 T nm": 1.3, "1000 T nm": 12.0}, "HSE06": {"100 T nm": 1.5, "1000 T nm": 14.0}, "r²SCAN with spin–orbit coupling": {"100 T nm": 0.86, "1000 T nm": 10.0}}, "in_r²SCAN_at_100_T_nm": {"field along x": {"current along x": 0.95, "current along y": 1.6, "current along z": 4.6}, "field along y": {"current along x": 1.6, "current along y": 0.95, "current along z": 4.6}, "field along z": {"current along x": 2.7, "current along y": 2.7, "current along z": 2.0}}}, "Fermi_surface": {"r²SCAN": {"rho_lambda_1e-16_ohm_m2": {"along a": 14.6, "along c": 56.7, "mean": 19.4}, "mean_speed_1e5_m_s": 6.35, "ballistic_conductance_1e15_S_m2": {"(001)": 0.177, "(100)": 0.481, "(110)": 0.422, "(101)": 0.45, "(111)": 0.409}}, "PBEsol": {"rho_lambda_1e-16_ohm_m2": {"along a": 14.9, "along c": 48.4, "mean": 19.4}, "mean_speed_1e5_m_s": 5.81, "ballistic_conductance_1e15_S_m2": {"(001)": 0.194, "(100)": 0.474, "(110)": 0.416, "(101)": 0.447, "(111)": 0.407}}, "LAK": {"rho_lambda_1e-16_ohm_m2": {"along a": 15.0, "along c": 59.4, "mean": 20.0}, "mean_speed_1e5_m_s": 6.41, "ballistic_conductance_1e15_S_m2": {"(001)": 0.171, "(100)": 0.467, "(110)": 0.412, "(101)": 0.437, "(111)": 0.4}}, "HSE06": {"rho_lambda_1e-16_ohm_m2": {"along a": 15.2, "along c": 70.5, "mean": 20.6}, "mean_speed_1e5_m_s": 7.38, "ballistic_conductance_1e15_S_m2": {"(001)": 0.156, "(100)": 0.459, "(110)": 0.406, "(101)": 0.427, "(111)": 0.391}}, "r²SCAN with spin–orbit coupling": {"rho_lambda_1e-16_ohm_m2": {"along a": 16.1, "along c": 58.8, "mean": 21.3}, "mean_speed_1e5_m_s": 6.25, "ballistic_conductance_1e15_S_m2": {"(001)": 0.166, "(100)": 0.436, "(110)": 0.386, "(101)": 0.408, "(111)": 0.375}}}, "at_0_K": {"Hall_coefficient_1e-10_m3_C": {"r²SCAN": {"equal_mean_free_paths": {"field along a": 11.2, "field along c": -1.87, "mean": 6.86}, "equal_relaxation_times": {"field along a": 7.26, "field along c": -1.23, "mean": 4.43}}}, "largest_change_of_a_component_with_finer_meshes_and_sheets_in_r²SCAN": {"equal_mean_free_paths": {"1e-10_m3_C": 0.097, "percent_of_the_largest_component": 0.9}, "equal_relaxation_times": {"1e-10_m3_C": 0.041, "percent_of_the_largest_component": 0.6}}}, "copper_calculated_likewise": {"Hall_coefficient_at_295_K_1e-10_m3_C": {"with_the_phonons'_scattering": {"r²SCAN": -0.399, "PBEsol": -0.389, "RPBE": -0.477}, "equal_mean_free_paths": {"r²SCAN": -0.357, "PBEsol": -0.358, "LAK": -0.35, "HSE06": -0.375}, "equal_relaxation_times": {"r²SCAN": -0.452, "PBEsol": -0.453, "LAK": -0.444, "HSE06": -0.472}}, "transverse_magnetoresistance_at_100_T_nm_percent": {"r²SCAN": 0.027, "PBEsol": 0.027, "LAK": 0.027, "HSE06": 0.028}}, "structure_in_r²SCAN": {"conventional_cell": {"lengths_A": [3.9374, 3.9374, 8.5606], "angles_deg": [90.0, 90.0, 90.0]}, "primitive_vectors_A": [[3.9374, 0.0, 0.0], [0.0, 3.9374, 0.0], [0.0, 0.0, 8.5606]], "fractional_sites": [["Hf", 0.0, 0.5, 0.2621], ["Hf", 0.5, 0.0, 0.7379], ["Pd", 0.0, 0.0, 0.0], ["Sb", 0.5, 0.5, 0.0], ["Sb", 0.0, 0.5, 0.6214], ["Sb", 0.5, 0.0, 0.3786]]}, "notes_on_the_results": {"doubts": ["In r²SCAN its ρλ differs 3.9-fold between directions, so a polycrystal's Hall coefficient can lie far from this mean."]}, "run_times": ["r²SCAN relaxation of the crystal, with a search for lower electronic states, in our DFT code (6 atoms): 89 s on 32 vCPUs (AMD EPYC).", "r²SCAN Fermi sheets at 295 K, with their orbits in a magnetic field, in our DFT code (6 atoms): 419 s on 16 vCPUs (Intel Xeon).", "r²SCAN Fermi sheets at 0 K, with their orbits in a magnetic field, in our DFT code, 2 runs (6 atoms): 17 to 59 s each on 16 vCPUs (AMD EPYC, Intel Xeon).", "PBEsol Fermi sheets at 295 K, with their orbits in a magnetic field, in our DFT code (6 atoms): 208 s on 16 vCPUs (Intel Xeon).", "LAK Fermi sheets at 295 K, with their orbits in a magnetic field, in our DFT code (6 atoms): 156 s on 16 vCPUs (Intel Xeon).", "HSE06 Fermi sheets at 295 K, with their orbits in a magnetic field, in our DFT code (6 atoms): 259 s on 16 vCPUs (Intel Xeon).", "r²SCAN with spin–orbit coupling Fermi sheets at 295 K, with their orbits in a magnetic field, in our DFT code, in which at least one calculation stopped for want of memory: 216 s on 16 vCPUs (Intel Xeon).", "r²SCAN with spin–orbit coupling Fermi sheets at 295 K, with their orbits in a magnetic field, in our DFT code (6 atoms): 77 s on 16 vCPUs (Intel Xeon).", "r²SCAN with spin–orbit coupling Fermi sheets at 295 K, for the sum over their triangles, in our DFT code (6 atoms): 156 s on 16 vCPUs (Intel Xeon)."]}